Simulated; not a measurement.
{"formula": "ZrW2", "space_group": "Fd-3m", "property": "core-level shift in X-ray photoemission", "of": {"line": "W 4f", "reference": "tungsten, in space group 229"}, "method": {"name": "r²SCAN without spin–orbit coupling, with a core electron lifted to the Fermi level on one atom in a supercell of 48 atoms, and the valence electrons relaxed (ΔSCF). Our own script subtracts the reference crystal's result", "program": "VASP 6.6.1", "known_error": "In our tests on 43 lines of metals it missed the measured shifts by 0.3 eV on average, and Pd's and Pt's in intermetallics were about 0.6 too high."}, "notes": ["A positive shift is a higher binding energy than the reference's. The initial-state part is from the level's depth in the ground state, and the screening part is positive where the hole is screened less well than in the reference. Satellites, vibrations and surfaces are left out.", "The level's depth is from the crystal's own cell, and the screening part from two runs of the supercell with the same settings, with the hole and without. There the hole's atom is a species of its own, and the others may have softer PAW files.", "The reference was calculated at its measured structure."], "caution": "The crystal's structure or ground state is in some doubt; see the notes after the results.", "structure": {"origin_choice": 2, "cell": {"a": 7.632}, "sites": [["Zr", "8a", 0.125, 0.125, 0.125], ["W", "16d", 0.5, 0.5, 0.5]], "relaxed_in": "r²SCAN", "starting_structure": "a measured one from the Crystallography Open Database"}, "values": {"binding_energy_from_the_fermi_level_eV": 30.63, "binding_energy_shift_eV": -0.77, "initial_state_part_eV": -0.68, "screening_part_eV": -0.09, "counted_from": "the Fermi level", "reference_counted_from": "the Fermi level"}, "ground_state": {"method": "r²SCAN", "program": "our DFT code", "energy_above_hull_meV_per_atom": 0, "magnetic_order": "none"}, "notes_on_the_results": {"notes": ["The remaining notes are on the crystal's structure and ground state.", "Learned potentials relaxed some other structures of this formula and put them higher, and DFT didn't calculate them, so one may still be lower."]}, "run_times": {"this_property": ["VASP, r²SCAN ground state with its core levels, 2 runs: 26 s (1 atom, 24×24×24 k-mesh) and 53 s (6 atoms, 9×9×9 k-mesh) on 16 vCPUs (AMD EPYC).", "VASP, r²SCAN ΔSCF core-level binding energy from a ground state and a core-hole run, 2 runs: 5.2 min (27 atoms, 4×4×4 k-mesh) and 9.1 min (48 atoms, 3×3×3 k-mesh) on 16 vCPUs.", "Together these used 4.2 vCPU-hours.", "Its runs, timed or not, include those on its reference."]}}